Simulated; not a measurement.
{"formula": "CaCu5", "space_group": "P6/mmm", "property": "electric field gradients and quadrupole couplings", "method": {"name": "r²SCAN", "program": "dft", "known_error": "In our tests on 74 crystals, 83 quadrupole couplings of various elements lay typically 10% from the measured ones, and within 25% four times in five, though small ones can be far off."}, "notes": ["The gradients are for atoms at rest. Vzz is the tensor's principal value of largest size. A coupling is the size of eQVzz/h, for the isotope's tabulated quadrupole moment Q (Stone, IAEA, INDC(NDS)-0833, 2021). A site's number counts its element's sites in the structure's order."], "caution": "Some of these results are doubtful; see the notes after them.", "values": {"sites": {"Ca": {"Vzz_1e21_V_per_m2": 2.64, "asymmetry": 0.0, "isotope": "43Ca", "quadrupole_coupling_size_MHz": 2.6, "highest_NQR_line_MHz": 0.557}, "Cu1": {"Vzz_1e21_V_per_m2": -4.22, "asymmetry": 0.0, "Vzz_axis": "along c", "isotope": "63Cu", "quadrupole_coupling_size_MHz": 22.4, "highest_NQR_line_MHz": 11.2}, "Cu2": {"Vzz_1e21_V_per_m2": 4.65, "asymmetry": 0.86, "Vzz_axis": "at right angles to c", "isotope": "63Cu", "quadrupole_coupling_size_MHz": 24.7, "highest_NQR_line_MHz": 13.8}}}, "structure": {"cell": {"a": 5.055, "c": 3.996}, "sites": [["Ca", "1a", 0, 0, 0], ["Cu", "2c", "1/3", "2/3", 0], ["Cu", "3g", 0.5, 0, 0.5]], "relaxed_in": "r²SCAN", "starting_structure": "a calculated one from the Materials Project"}, "ground_state": {"method": "r²SCAN", "program": "dft", "energy_above_hull_meV_per_atom": 0, "magnetic_order": "none"}, "notes_on_the_results": {"notes": ["By Löwdin's projections, Cu1's d orbitals hold 9.78 electrons, and dxy + dx²−y² − (dxz + dyz)/2 − dz² is +0.02, with z along the axis of Vzz; Cu2's d orbitals hold 9.79 electrons, and dxy + dx²−y² − (dxz + dyz)/2 − dz² is −0.02, with z along the axis of Vzz. These counts move charge from anions to cations, so they compare only between sites with like neighbours, and to about 0.03 electron. A positive imbalance makes Vzz more positive, but uneven p orbitals, which aren't counted, often outweigh it.", "At Ca, a coarser mesh of k-points may change the gradient by up to a quarter, or by 0.04 × 10²¹ V/m² where it is small.", "Where the asymmetry is near 1, Vzz's sign and axis say little."]}, "run_times": {"this_property": ["r²SCAN single point with electric field gradients, 2 runs (6 atoms): 13 s (2,704 k-points) and 21 s (5,376 k-points) on 4 vCPUs (AMD EPYC).", "r²SCAN single point (6 atoms, 1,300 k-points): 10 s on 4 vCPUs (AMD EPYC).", "Together these used 2.9 vCPU-minutes."]}}